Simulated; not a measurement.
{"formula": "La2SiO5", "space_group": "P2_1/c", "property": "vacancy", "of": {"defect": "La vacancy", "site": ["La", "4e", 0.0106, 0.125, 0.233], "charge": 0}, "method": {"name": "r²SCAN supercell, relaxed in a fixed cell", "program": "dft", "known_error": "In 25 pure metals the vacancy's energy was 0.3 eV from the measured one on average and up to 1.1 eV off, and five vacancies other than O's in compounds with a gap were 0.2 to 1.1 eV too low; no alloy or metallic compound was checked, and of magnetic compounds only two oxides, whose O vacancies were 0.3 and 0.9 eV too high."}, "notes": ["It is in a supercell of 96 atoms that repeats every 10.3 Å.", "In the compound the chemical potential of La is at most its element's, and wherever it is lower, the vacancy costs less by as much.", "Only the neutral defect was calculated, though in a crystal with a gap a charged one may cost less.", "An element's sites are numbered in the order in which the structure lists them.", "The remaining notes are on the crystal's structure and ground state.", "The gap in r²SCAN is typically 20 to 30% too narrow, by our tests."], "caution": "Some of these results are doubtful; see the notes after them.", "structure": {"cell": {"a": 9.307, "b": 7.591, "c": 7.023, "beta": 108.86}, "sites": [["La", "4e", 0.0106, 0.125, 0.233], ["La", "4e", 0.3895, 0.1566, 0.0947], ["Si", "4e", 0.299, 0.5755, 0.0421], ["O", "4e", 0.112, 0.1269, 0.9531], ["O", "4e", 0.1207, 0.6313, 0.9944], ["O", "4e", 0.2916, 0.0725, 0.3674], ["O", "4e", 0.3656, 0.0372, 0.7515], ["O", "4e", 0.4087, 0.7412, 0.0529]], "relaxed_in": "r²SCAN", "starting_structure": "a calculated one from the Materials Project"}, "values": {"formation_energy_with_its_atom_put_in_its_element_eV": 12.87, "the_same_with_no_atom_moved_eV": 15.49, "element_as": "double hcp La (space group P6_3/mmc)", "change_of_net_moment_muB": 1.0}, "ground_state": {"method": "r²SCAN", "program": "dft", "energy_above_hull_meV_per_atom": 0, "magnetic_order": "none"}, "notes_on_the_results": {"notes": ["Of the sites that DFT relaxed, the cheapest is La1.", "Relaxing moves the nearest atoms: 7 O by between 0.95 Å inwards and 0.35 Å outwards. That counts only the distance from the site, and the whole move is up to 1.61 Å. The distances that shorten by 0.4 Å or more, to under 3.6 Å, are 1 O–O from 3.06 to 1.32 Å, 1 O–O from 4.00 to 3.00 Å and 1 O–O from 3.77 to 3.06 Å.", "The crystal's gap in r²SCAN is 5.10 eV, and the vacancy leaves 1.0 empty states in it, about 1.5 eV above the valence band, and 2.0 empty states in it, about 4.6 eV above the valence band. Further empty levels lie down to about 0.1 eV under the conduction band, and its filled levels lie up to about 0.3 eV above the valence band.", "Many real oxides, nitrides and halides trap a hole on one or two anions beside a cation's vacancy, and a functional without exact exchange tends to spread it. So such a vacancy's empty levels may lie much deeper in the gap, and nothing here shows that it is a shallow acceptor.", "A learned potential (PET-OMat) gave DFT its first guesses. It also pushed the atoms around this vacancy to look for other minima, and the lowest that it reached in that way led DFT to the form that counts. Such a search can miss a still lower one. Four further starting structures for DFT, on one of the sites, had a new bond between two of the vacancy's anions. Those gave no clearly lower form. Also relaxed: La1 from a starting structure with bonded anions, 0.94 eV higher (its largest move is O's 1.83 Å and its shortest new contact is O–O at 1.34 Å); La2 from a pushed guess, 1.27 eV higher (its largest move is O's 1.67 Å and its shortest new contact is O–O at 1.34 Å); La1 from its first guess, 1.38 eV higher (its largest move is O's 0.28 Å); La1 from a starting structure with bonded anions, 1.40 eV higher; La1 from a starting structure with bonded anions, 1.45 eV higher; La2 from its first guess, 2.08 eV higher; La1 from a starting structure with bonded anions, 3.06 eV higher.", "The remaining notes are on the crystal's structure and ground state.", "Learned potentials relaxed some other structures of this formula and put them higher, and DFT didn't calculate them, so one may still be lower."]}, "run_times": {"this_property": ["The learned potential PET-OMat, relaxations of a supercell with a vacancy (95 atoms, 2 defect positions): 2.9 min on 16 vCPUs (AMD EPYC).", "r²SCAN relaxation in a fixed cell, 19 runs (8 k-points): from 40 s (95 atoms, 5 steps) to 5.4 min (95 atoms, spin-polarised, 14 steps) on 16 vCPUs, summing to 47 min.", "r²SCAN single point, 23 runs: from 11 s (32 atoms, 36 k-points) to 1.7 min (95 atoms, 8 k-points, spin-polarised) on 16 vCPUs (AMD EPYC), summing to 29 min.", "r²SCAN single point (32 atoms, 24 k-points): 22 s on 4 vCPUs (AMD EPYC).", "Together these used 21 vCPU-hours.", "Its runs, timed or not, include those on the perfect crystal, but not any shared ones behind its element's energy."]}}